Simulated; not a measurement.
{"material": "amorphous Y₂Zn₂O₅ on 4H-SiC", "family": "amorphous insulators on GaN and silicon carbide", "design": {"channel": "4H-SiC", "host": "Y", "guest": "Zn", "share": 0.5, "nitrogen": 0}, "what": "one periodic stack of amorphous Y₂Zn₂O₅ and 4H-SiC(0001), with two interfaces", "formula": "Y24Zn24C120H24O72Si120", "method": "Quenched from the melt with the learned potential PET-MAD, and partly relaxed in r²SCAN with the channel's inner planes held. The barriers use this stack's line-up, HSE06 edges for the channel, and dielectric-dependent PBE0 edges for the vibrating glass. The channel is two mirrored halves, whose backs are capped with hydrogen and face each other across a gap.", "check_against_measurements": {"summary": "Barriers for holes were compared with 18 photoemission values from three groups, mostly of simple oxides on GaN. A change of insulator within one group's values was 0.63 eV off, against 1.03 eV for predicting no change, but among the metal oxides alone it was hardly better than predicting no change. Barriers for electrons failed the same check (1.6 eV off, no better than no change), and oxynitrides, the interface's own dipole and the other properties are unchecked.", "properties": {"barrier for holes": {"bar": "missed, with an error in a change of 0.63 eV, where 0.5 was allowed and predicting no change gives 1.03", "least_change_taken_as_resolved": "0.65 eV"}}, "failed": {"barrier for electrons": "an error in a change of 1.63 eV, against a bar of 0.50 and 1.60 for predicting no change"}}, "known_limit": "Against 12 measured cases on GaN and SiC, ten of this method's conduction edges were within about 0.8 eV, as often high as low. MgO's was about 3 eV too low, and that of an oxide of Al and Ti 1.5 eV too high. So a change in the barrier for electrons between insulators was no better than predicting none.", "caveats": ["By our own rule, a cell is partly crystallised if its cations' strongest Bragg peak is over half a perfect crystal's. Glassy ones have 0.15 to 0.4 of it, and some lie between.", "The hybrid's gaps of these glasses can miss those of real films by about 2 eV either way. Silica's is 9.9 eV against a measured 8.9 (Afanas'ev and Stesmans, 2000), and MgO's barriers on GaN are 2.3 eV for holes and 0.1 for electrons, against a measured 1.2 and 2.8 (Supardan and colleagues, 2019)."], "quench_ps": 14.1, "partly_crystallised": false, "strongest_bragg_peak_of_the_cations": 0.285, "barriers_ev": {"electrons": -1.299, "holes": 2.697}, "r2scan_gap_at_one_k_point_ev": 1.303, "largest_force_left_ev_angstrom": 0.119, "structure_from_learned_potential": {"lattice_angstrom": [[9.228, 5.328, 0.0], [-9.228, 5.328, 0.0], [0.0, 0.0, 46.876]], "sites_fractional": [["Si", 0.9974, 0.5017, 0.5855], ["Si", 0.1665, 0.8356, 0.5857], ["Si", 0.0014, 0.002, 0.5847], ["Si", 0.166, 0.3345, 0.5843], ["Si", 0.3312, 0.6667, 0.5855], ["Si", 0.3317, 0.1674, 0.5858], ["Si", 0.5035, 0.5061, 0.5854], ["Si", 0.6696, 0.8392, 0.5859], ["Si", 0.5011, 0.0043, 0.5829], ["Si", 0.6647, 0.3331, 0.5843], ["Si", 0.8324, 0.6692, 0.5855], ["Si", 0.8323, 0.1699, 0.5846], ["C", 0.1652, 0.668, 0.5719], ["C", 0.332, 0.0021, 0.5713], ["C", 0.167, 0.1681, 0.5712], ["C", 0.3343, 0.502, 0.5717], ["C", 0.4998, 0.8341, 0.5719], ["C", 0.4984, 0.3352, 0.5721], ["C", 0.668, 0.6714, 0.5717], ["C", 0.835, 0.0038, 0.5715], ["C", 0.6676, 0.1696, 0.5702], ["C", 0.8317, 0.5019, 0.5716], ["C", 0.9999, 0.8343, 0.5719], ["C", 0.9996, 0.336, 0.5716], ["Si", 0.1663, 0.6669, 0.5314], ["Si", 0.3326, 0.0004, 0.5311], ["Si", 0.1668, 0.1668, 0.5311], ["Si", 0.3337, 0.5005, 0.5313], ["Si", 0.4999, 0.8329, 0.5313], ["Si", 0.4993, 0.3335, 0.5314], ["Si", 0.6668, 0.6675, 0.5313], ["Si", 0.8335, 0.0005, 0.5312], ["Si", 0.6671, 0.1673, 0.5305], ["Si", 0.8332, 0.5005, 0.5313], ["Si", 0.9999, 0.8332, 0.5313], ["Si", 0.9999, 0.3338, 0.5312], ["C", 0.1667, 0.5, 0.5176], ["C", 0.3333, 0.8333, 0.5176], ["C", 0.1667, 1.0, 0.5176], ["C", 0.3333, 0.3333, 0.5176], ["C", 0.5, 0.6667, 0.5176], ["C", 0.5, 0.1667, 0.5176], ["C", 0.6667, 0.5, 0.5176], ["C", 0.8333, 0.8333, 0.5176], ["C", 0.6667, 1.0, 0.5176], ["C", 0.8333, 0.3333, 0.5176], ["C", 0.0, 0.6667, 0.5176], ["C", 0.0, 0.1667, 0.5176], ["Si", 0.1667, 0.5, 0.4772], ["Si", 0.3333, 0.8333, 0.4772], ["Si", 0.1667, 1.0, 0.4772], ["Si", 0.3333, 0.3333, 0.4772], ["Si", 0.5, 0.6667, 0.4772], ["Si", 0.5, 0.1667, 0.4772], ["Si", 0.6667, 0.5, 0.4772], ["Si", 0.8333, 0.8333, 0.4772], ["Si", 0.6667, 1.0, 0.4772], ["Si", 0.8333, 0.3333, 0.4772], ["Si", 0.0, 0.6667, 0.4772], ["Si", 0.0, 0.1667, 0.4772], ["C", 0.1667, 0.6667, 0.4637], ["C", 0.3333, 0.0, 0.4637], ["C", 0.1667, 0.1667, 0.4637], ["C", 0.3333, 0.5, 0.4637], ["C", 0.5, 0.8333, 0.4637], ["C", 0.5, 0.3333, 0.4637], ["C", 0.6667, 0.6667, 0.4637], ["C", 0.8333, 0.0, 0.4637], ["C", 0.6667, 0.1667, 0.4637], ["C", 0.8333, 0.5, 0.4637], ["C", 0.0, 0.8333, 0.4637], ["C", 0.0, 0.3333, 0.4637], ["Si", 0.1667, 0.6667, 0.4235], ["Si", 0.3333, 0.0, 0.4235], ["Si", 0.1667, 0.1667, 0.4235], ["Si", 0.3333, 0.5, 0.4235], ["Si", 0.5, 0.8333, 0.4235], ["Si", 0.5, 0.3333, 0.4235], ["Si", 0.6667, 0.6667, 0.4235], ["Si", 0.8333, 0.0, 0.4235], ["Si", 0.6667, 0.1667, 0.4235], ["Si", 0.8333, 0.5, 0.4235], ["Si", 0.0, 0.8333, 0.4235], ["Si", 0.0, 0.3333, 0.4235], ["C", 1.0, 0.5, 0.4102], ["C", 0.1667, 0.8333, 0.4102], ["C", 0.0, 0.0, 0.4102], ["C", 0.1667, 0.3333, 0.4102], ["C", 0.3333, 0.6667, 0.4102], ["C", 0.3333, 0.1667, 0.4102], ["C", 0.5, 0.5, 0.4102], ["C", 0.6667, 0.8333, 0.4102], ["C", 0.5, 1.0, 0.4102], ["C", 0.6667, 0.3333, 0.4102], ["C", 0.8333, 0.6667, 0.4102], ["C", 0.8333, 0.1667, 0.4102], ["Si", 1.0, 0.5, 0.3698], ["Si", 0.1667, 0.8333, 0.3698], ["Si", 0.0, 0.0, 0.3698], ["Si", 0.1667, 0.3333, 0.3698], ["Si", 0.3333, 0.6667, 0.3698], ["Si", 0.3333, 0.1667, 0.3698], ["Si", 0.5, 0.5, 0.3698], ["Si", 0.6667, 0.8333, 0.3698], ["Si", 0.5, 1.0, 0.3698], ["Si", 0.6667, 0.3333, 0.3698], ["Si", 0.8333, 0.6667, 0.3698], ["Si", 0.8333, 0.1667, 0.3698], ["C", 0.1667, 0.6667, 0.3563], ["C", 0.3333, 0.0, 0.3563], ["C", 0.1667, 0.1667, 0.3563], ["C", 0.3333, 0.5, 0.3563], ["C", 0.5, 0.8333, 0.3563], ["C", 0.5, 0.3333, 0.3563], ["C", 0.6667, 0.6667, 0.3563], ["C", 0.8333, 0.0, 0.3563], ["C", 0.6667, 0.1667, 0.3563], ["C", 0.8333, 0.5, 0.3563], ["C", 0.0, 0.8333, 0.3563], ["C", 0.0, 0.3333, 0.3563], ["H", 0.1667, 0.6667, 0.3335], ["H", 0.3333, 0.0, 0.3335], ["H", 0.1667, 0.1667, 0.3335], ["H", 0.3333, 0.5, 0.3335], ["H", 0.5, 0.8333, 0.3335], ["H", 0.5, 0.3333, 0.3335], ["H", 0.6667, 0.6667, 0.3335], ["H", 0.8333, 0.0, 0.3335], ["H", 0.6667, 0.1667, 0.3335], ["H", 0.8333, 0.5, 0.3335], ["H", 0.0, 0.8333, 0.3335], ["H", 0.0, 0.3333, 0.3335], ["Si", 0.0004, 0.5011, 0.9986], ["Si", 0.1708, 0.8349, 0.001], ["Si", 0.0077, 0.0041, 0.0001], ["Si", 0.1673, 0.3342, 0.9993], ["Si", 0.3349, 0.6662, 0.998], ["Si", 0.3372, 0.1709, 0.9996], ["Si", 0.5005, 0.5015, 0.0006], ["Si", 0.6672, 0.8357, 0.9989], ["Si", 0.4991, 0.0008, 0.9993], ["Si", 0.6677, 0.3354, 0.0001], ["Si", 0.8326, 0.6692, 0.0001], ["Si", 0.8326, 0.1654, 0.0], ["C", 0.1676, 0.6651, 0.0127], ["C", 0.3354, 0.0025, 0.0136], ["C", 0.1705, 0.1708, 0.0136], ["C", 0.3332, 0.5006, 0.013], ["C", 0.5002, 0.8346, 0.0125], ["C", 0.503, 0.3362, 0.0138], ["C", 0.6673, 0.6697, 0.0132], ["C", 0.8357, 0.0004, 0.0129], ["C", 0.6662, 0.1672, 0.013], ["C", 0.8349, 0.5025, 0.0127], ["C", 0.0013, 0.8334, 0.0134], ["C", 0.9996, 0.3343, 0.0125], ["Si", 0.1669, 0.6659, 0.0532], ["Si", 0.3339, 0.0005, 0.0537], ["Si", 0.1675, 0.1677, 0.0536], ["Si", 0.3331, 0.5001, 0.0534], ["Si", 0.4998, 0.8334, 0.0531], ["Si", 0.5004, 0.3337, 0.0537], ["Si", 0.6669, 0.6675, 0.0536], ["Si", 0.8336, 0.9999, 0.0534], ["Si", 0.6662, 0.1665, 0.0535], ["Si", 0.8338, 0.5006, 0.0534], ["Si", 0.0, 0.8332, 0.0537], ["Si", 0.0001, 0.3338, 0.0533], ["C", 0.1667, 0.5, 0.067], ["C", 0.3333, 0.8333, 0.067], ["C", 0.1667, 1.0, 0.067], ["C", 0.3333, 0.3333, 0.067], ["C", 0.5, 0.6667, 0.067], ["C", 0.5, 0.1667, 0.067], ["C", 0.6667, 0.5, 0.067], ["C", 0.8333, 0.8333, 0.067], ["C", 0.6667, 1.0, 0.067], ["C", 0.8333, 0.3333, 0.067], ["C", 0.0, 0.6667, 0.067], ["C", 0.0, 0.1667, 0.067], ["Si", 0.1667, 0.5, 0.1074], ["Si", 0.3333, 0.8333, 0.1074], ["Si", 0.1667, 1.0, 0.1074], ["Si", 0.3333, 0.3333, 0.1074], ["Si", 0.5, 0.6667, 0.1074], ["Si", 0.5, 0.1667, 0.1074], ["Si", 0.6667, 0.5, 0.1074], ["Si", 0.8333, 0.8333, 0.1074], ["Si", 0.6667, 1.0, 0.1074], ["Si", 0.8333, 0.3333, 0.1074], ["Si", 0.0, 0.6667, 0.1074], ["Si", 0.0, 0.1667, 0.1074], ["C", 0.1667, 0.6667, 0.1209], ["C", 0.3333, 0.0, 0.1209], ["C", 0.1667, 0.1667, 0.1209], ["C", 0.3333, 0.5, 0.1209], ["C", 0.5, 0.8333, 0.1209], ["C", 0.5, 0.3333, 0.1209], ["C", 0.6667, 0.6667, 0.1209], ["C", 0.8333, 0.0, 0.1209], ["C", 0.6667, 0.1667, 0.1209], ["C", 0.8333, 0.5, 0.1209], ["C", 0.0, 0.8333, 0.1209], ["C", 0.0, 0.3333, 0.1209], ["Si", 0.1667, 0.6667, 0.1612], ["Si", 0.3333, 0.0, 0.1612], ["Si", 0.1667, 0.1667, 0.1612], ["Si", 0.3333, 0.5, 0.1612], ["Si", 0.5, 0.8333, 0.1612], ["Si", 0.5, 0.3333, 0.1612], ["Si", 0.6667, 0.6667, 0.1612], ["Si", 0.8333, 0.0, 0.1612], ["Si", 0.6667, 0.1667, 0.1612], ["Si", 0.8333, 0.5, 0.1612], ["Si", 0.0, 0.8333, 0.1612], ["Si", 0.0, 0.3333, 0.1612], ["C", 1.0, 0.5, 0.1745], ["C", 0.1667, 0.8333, 0.1745], ["C", 0.0, 0.0, 0.1745], ["C", 0.1667, 0.3333, 0.1745], ["C", 0.3333, 0.6667, 0.1745], ["C", 0.3333, 0.1667, 0.1745], ["C", 0.5, 0.5, 0.1745], ["C", 0.6667, 0.8333, 0.1745], ["C", 0.5, 1.0, 0.1745], ["C", 0.6667, 0.3333, 0.1745], ["C", 0.8333, 0.6667, 0.1745], ["C", 0.8333, 0.1667, 0.1745], ["Si", 1.0, 0.5, 0.2149], ["Si", 0.1667, 0.8333, 0.2149], ["Si", 0.0, 0.0, 0.2149], ["Si", 0.1667, 0.3333, 0.2149], ["Si", 0.3333, 0.6667, 0.2149], ["Si", 0.3333, 0.1667, 0.2149], ["Si", 0.5, 0.5, 0.2149], ["Si", 0.6667, 0.8333, 0.2149], ["Si", 0.5, 1.0, 0.2149], ["Si", 0.6667, 0.3333, 0.2149], ["Si", 0.8333, 0.6667, 0.2149], ["Si", 0.8333, 0.1667, 0.2149], ["C", 0.1667, 0.6667, 0.2283], ["C", 0.3333, 0.0, 0.2283], ["C", 0.1667, 0.1667, 0.2283], ["C", 0.3333, 0.5, 0.2283], ["C", 0.5, 0.8333, 0.2283], ["C", 0.5, 0.3333, 0.2283], ["C", 0.6667, 0.6667, 0.2283], ["C", 0.8333, 0.0, 0.2283], ["C", 0.6667, 0.1667, 0.2283], ["C", 0.8333, 0.5, 0.2283], ["C", 0.0, 0.8333, 0.2283], ["C", 0.0, 0.3333, 0.2283], ["H", 0.1667, 0.6667, 0.2511], ["H", 0.3333, 0.0, 0.2511], ["H", 0.1667, 0.1667, 0.2511], ["H", 0.3333, 0.5, 0.2511], ["H", 0.5, 0.8333, 0.2511], ["H", 0.5, 0.3333, 0.2511], ["H", 0.6667, 0.6667, 0.2511], ["H", 0.8333, 0.0, 0.2511], ["H", 0.6667, 0.1667, 0.2511], ["H", 0.8333, 0.5, 0.2511], ["H", 0.0, 0.8333, 0.2511], ["H", 0.0, 0.3333, 0.2511], ["O", 0.825, 0.6644, 0.6207], ["Zn", 0.4197, 0.7565, 0.8182], ["O", 0.4246, 0.631, 0.9064], ["O", 0.7686, 0.7134, 0.7447], ["O", 0.8251, 0.1644, 0.9651], ["O", 0.2189, 0.1542, 0.7407], ["Y", 0.1431, 0.4805, 0.6502], ["O", 0.4036, 0.9387, 0.8158], ["O", 0.1487, 0.4119, 0.9011], ["O", 0.0236, 0.0066, 0.9659], ["Y", 0.2577, 0.6026, 0.8732], ["O", 0.4857, 0.7688, 0.8557], ["Y", 0.5011, 0.331, 0.8177], ["O", 0.1283, 0.7079, 0.8634], ["O", 0.9736, 0.5319, 0.6807], ["Y", 0.1441, 0.2481, 0.7038], ["Y", 0.3576, 0.8557, 0.6466], ["O", 0.6842, 0.8504, 0.6208], ["Y", 0.2582, 0.008, 0.9339], ["Zn", 0.565, 0.8284, 0.6907], ["Zn", 0.0086, 0.6788, 0.9476], ["O", 0.7468, 0.8495, 0.6778], ["O", 0.4313, 0.0235, 0.7306], ["O", 0.3194, 0.663, 0.6205], ["O", 0.238, 0.5504, 0.8259], ["O", 0.99, 0.4997, 0.6206], ["O", 0.3234, 0.1677, 0.6212], ["O", 0.4405, 0.7482, 0.7773], ["O", 0.3071, 0.4054, 0.6739], ["Y", 0.5453, 0.6268, 0.7601], ["Zn", 0.45, 0.3203, 0.8832], ["O", 0.1778, 0.8353, 0.9663], ["O", 0.6634, 0.3248, 0.6193], ["O", 0.5072, 0.206, 0.8587], ["Zn", 0.1542, 0.0563, 0.7764], ["Zn", 0.9316, 0.1918, 0.7624], ["Zn", 0.6608, 0.1718, 0.946], ["Y", 0.86, 0.8862, 0.936], ["Y", 0.8025, 0.4892, 0.6492], ["O", 0.8274, 0.4659, 0.7396], ["O", 0.3451, 0.1755, 0.9654], ["O", 0.1261, 0.4108, 0.7324], ["Y", 0.8798, 0.0457, 0.6499], ["O", 0.4997, 0.0033, 0.9635], ["Zn", 0.7154, 0.5288, 0.7177], ["O", 0.3429, 0.6652, 0.9633], ["O", 0.9009, 0.1132, 0.7267], ["O", 0.7469, 0.1749, 0.7801], ["Y", 0.3399, 0.9529, 0.8598], ["Y", 0.6025, 0.658, 0.8756], ["O", 0.6776, 0.5604, 0.6776], ["Y", 0.2074, 0.3321, 0.8261], ["Zn", 0.6863, 0.2692, 0.8765], ["Zn", 0.8661, 0.2675, 0.8138], ["O", 0.0197, 0.5876, 0.7954], ["O", 0.1674, 0.6815, 0.7416], ["Y", 0.5005, 0.0063, 0.7746], ["Y", 0.9157, 0.5685, 0.8359], ["O", 0.2579, 0.9506, 0.6775], ["O", 0.6719, 0.3383, 0.9647], ["Y", 0.9605, 0.701, 0.7646], ["Zn", 0.6759, 0.6914, 0.6429], ["O", 0.0504, 0.0418, 0.6803], ["Y", 0.122, 0.7357, 0.6999], ["Zn", 0.4025, 0.299, 0.7578], ["Zn", 0.0067, 0.7878, 0.8799], ["Zn", 0.1612, 0.003, 0.645], ["Y", 0.8178, 0.074, 0.8796], ["O", 0.9633, 0.1057, 0.9123], ["O", 0.0416, 0.3038, 0.793], ["O", 0.7579, 0.2129, 0.9079], ["Zn", 0.4882, 0.5173, 0.6923], ["O", 0.5089, 0.2203, 0.7777], ["O", 0.8271, 0.6686, 0.9642], ["O", 0.5113, 0.4422, 0.7297], ["O", 0.2499, 0.1611, 0.8113], ["Zn", 0.2575, 0.0246, 0.7169], ["O", 0.6687, 0.8393, 0.9636], ["Y", 0.9898, 0.3173, 0.9346], ["O", 0.012, 0.1393, 0.8501], ["O", 0.0215, 0.822, 0.9197], ["Zn", 0.5458, 0.1111, 0.699], ["O", 0.0556, 0.8578, 0.7279], ["O", 0.9933, 0.2746, 0.6746], ["O", 0.1519, 0.9864, 0.8661], ["O", 0.5116, 0.5145, 0.6207], ["O", 0.8247, 0.1692, 0.6196], ["O", 0.9963, 0.5024, 0.9627], ["O", 0.5029, 0.5013, 0.9659], ["O", 0.8455, 0.3345, 0.8491], ["Zn", 0.6594, 0.1608, 0.6411], ["Zn", 0.0652, 0.9947, 0.8303], ["Y", 0.4894, 0.8245, 0.9326], ["Zn", 0.2758, 0.5991, 0.7178], ["O", 0.1752, 0.8463, 0.6208], ["O", 0.6984, 0.2727, 0.6799], ["O", 0.4836, 0.6767, 0.7172], ["O", 0.7049, 0.868, 0.9004], ["O", 0.1688, 0.3372, 0.6193], ["Y", 0.1807, 0.5498, 0.7781], ["Y", 0.893, 0.3406, 0.7077], ["Y", 0.3418, 0.4306, 0.9314], ["O", 0.4219, 0.4309, 0.8522], ["O", 0.5665, 0.9823, 0.6721], ["O", 0.823, 0.6833, 0.8601], ["O", 0.3817, 0.9284, 0.9056], ["O", 0.2916, 0.2163, 0.909], ["O", 0.0112, 0.8859, 0.7946], ["Y", 0.8851, 0.9038, 0.7146], ["O", 0.2752, 0.6779, 0.6796], ["O", 0.5061, 0.0148, 0.6174], ["Zn", 0.7206, 0.3559, 0.773], ["O", 0.7264, 0.4824, 0.8046], ["Zn", 0.3454, 0.3454, 0.6369], ["Zn", 0.6574, 0.4905, 0.9451], ["Zn", 0.1221, 0.142, 0.886], ["O", 0.0071, 0.0032, 0.6198], ["O", 0.5855, 0.4829, 0.9074], ["O", 0.1628, 0.3384, 0.9641], ["O", 0.4013, 0.4381, 0.7876]]}, "structure_after_r2scan": {"lattice_angstrom": [[9.228, 5.328, 0.0], [-9.228, 5.328, 0.0], [0.0, 0.0, 46.876]], "sites_fractional": [["Si", 0.9976, 0.4995, 0.5853], ["Si", 0.1654, 0.8332, 0.5852], ["Si", 0.9998, 0.0001, 0.5844], ["Si", 0.1656, 0.3322, 0.5839], ["Si", 0.3298, 0.6639, 0.5851], ["Si", 0.3302, 0.1642, 0.5854], ["Si", 0.5021, 0.5037, 0.5852], ["Si", 0.6678, 0.8372, 0.585], ["Si", 0.5, 0.0026, 0.5827], ["Si", 0.664, 0.3314, 0.5844], ["Si", 0.8319, 0.667, 0.5855], ["Si", 0.8315, 0.1675, 0.5844], ["C", 0.1644, 0.6661, 0.5717], ["C", 0.3311, 0.9999, 0.5711], ["C", 0.166, 0.166, 0.5711], ["C", 0.3338, 0.5001, 0.5715], ["C", 0.4982, 0.8324, 0.5717], ["C", 0.4977, 0.3333, 0.5723], ["C", 0.6671, 0.6691, 0.5717], ["C", 0.8339, 0.002, 0.5713], ["C", 0.6668, 0.1681, 0.5703], ["C", 0.8315, 0.5, 0.5719], ["C", 0.9987, 0.8324, 0.5719], ["C", 0.9991, 0.3339, 0.5716], ["Si", 0.1661, 0.6665, 0.5313], ["Si", 0.3324, 0.0, 0.5309], ["Si", 0.1666, 0.1664, 0.5309], ["Si", 0.3337, 0.5002, 0.5311], ["Si", 0.4995, 0.8326, 0.5311], ["Si", 0.4992, 0.3331, 0.5314], ["Si", 0.6667, 0.667, 0.5312], ["Si", 0.8335, 0.0004, 0.531], ["Si", 0.667, 0.1671, 0.5305], ["Si", 0.8331, 0.5001, 0.5313], ["Si", 0.9996, 0.8328, 0.5312], ["Si", 0.9997, 0.3334, 0.5311], ["C", 0.1667, 0.5, 0.5176], ["C", 0.3333, 0.8333, 0.5176], ["C", 0.1667, 1.0, 0.5176], ["C", 0.3333, 0.3333, 0.5176], ["C", 0.5, 0.6667, 0.5176], ["C", 0.5, 0.1667, 0.5176], ["C", 0.6667, 0.5, 0.5176], ["C", 0.8333, 0.8333, 0.5176], ["C", 0.6667, 1.0, 0.5176], ["C", 0.8333, 0.3333, 0.5176], ["C", 0.0, 0.6667, 0.5176], ["C", 0.0, 0.1667, 0.5176], ["Si", 0.1667, 0.5, 0.4772], ["Si", 0.3333, 0.8333, 0.4772], ["Si", 0.1667, 1.0, 0.4772], ["Si", 0.3333, 0.3333, 0.4772], ["Si", 0.5, 0.6667, 0.4772], ["Si", 0.5, 0.1667, 0.4772], ["Si", 0.6667, 0.5, 0.4772], ["Si", 0.8333, 0.8333, 0.4772], ["Si", 0.6667, 1.0, 0.4772], ["Si", 0.8333, 0.3333, 0.4772], ["Si", 0.0, 0.6667, 0.4772], ["Si", 0.0, 0.1667, 0.4772], ["C", 0.1667, 0.6667, 0.4637], ["C", 0.3333, 0.0, 0.4637], ["C", 0.1667, 0.1667, 0.4637], ["C", 0.3333, 0.5, 0.4637], ["C", 0.5, 0.8333, 0.4637], ["C", 0.5, 0.3333, 0.4637], ["C", 0.6667, 0.6667, 0.4637], ["C", 0.8333, 0.0, 0.4637], ["C", 0.6667, 0.1667, 0.4637], ["C", 0.8333, 0.5, 0.4637], ["C", 0.0, 0.8333, 0.4637], ["C", 0.0, 0.3333, 0.4637], ["Si", 0.1667, 0.6667, 0.4235], ["Si", 0.3333, 0.0, 0.4235], ["Si", 0.1667, 0.1667, 0.4235], ["Si", 0.3333, 0.5, 0.4235], ["Si", 0.5, 0.8333, 0.4235], ["Si", 0.5, 0.3333, 0.4235], ["Si", 0.6667, 0.6667, 0.4235], ["Si", 0.8333, 0.0, 0.4235], ["Si", 0.6667, 0.1667, 0.4235], ["Si", 0.8333, 0.5, 0.4235], ["Si", 0.0, 0.8333, 0.4235], ["Si", 0.0, 0.3333, 0.4235], ["C", 1.0, 0.5, 0.4102], ["C", 0.1667, 0.8333, 0.4102], ["C", 0.0, 0.0, 0.4102], ["C", 0.1667, 0.3333, 0.4102], ["C", 0.3333, 0.6667, 0.4102], ["C", 0.3333, 0.1667, 0.4102], ["C", 0.5, 0.5, 0.4102], ["C", 0.6667, 0.8333, 0.4102], ["C", 0.5, 1.0, 0.4102], ["C", 0.6667, 0.3333, 0.4102], ["C", 0.8333, 0.6667, 0.4102], ["C", 0.8333, 0.1667, 0.4102], ["Si", 1.0, 0.5, 0.3698], ["Si", 0.1667, 0.8333, 0.3698], ["Si", 0.0, 0.0, 0.3698], ["Si", 0.1667, 0.3333, 0.3698], ["Si", 0.3333, 0.6667, 0.3698], ["Si", 0.3333, 0.1667, 0.3698], ["Si", 0.5, 0.5, 0.3698], ["Si", 0.6667, 0.8333, 0.3698], ["Si", 0.5, 1.0, 0.3698], ["Si", 0.6667, 0.3333, 0.3698], ["Si", 0.8333, 0.6667, 0.3698], ["Si", 0.8333, 0.1667, 0.3698], ["C", 0.1667, 0.6667, 0.3563], ["C", 0.3333, 0.0, 0.3563], ["C", 0.1667, 0.1667, 0.3563], ["C", 0.3333, 0.5, 0.3563], ["C", 0.5, 0.8333, 0.3563], ["C", 0.5, 0.3333, 0.3563], ["C", 0.6667, 0.6667, 0.3563], ["C", 0.8333, 0.0, 0.3563], ["C", 0.6667, 0.1667, 0.3563], ["C", 0.8333, 0.5, 0.3563], ["C", 0.0, 0.8333, 0.3563], ["C", 0.0, 0.3333, 0.3563], ["H", 0.1667, 0.6667, 0.3335], ["H", 0.3333, 0.0, 0.3335], ["H", 0.1667, 0.1667, 0.3335], ["H", 0.3333, 0.5, 0.3335], ["H", 0.5, 0.8333, 0.3335], ["H", 0.5, 0.3333, 0.3335], ["H", 0.6667, 0.6667, 0.3335], ["H", 0.8333, 0.0, 0.3335], ["H", 0.6667, 0.1667, 0.3335], ["H", 0.8333, 0.5, 0.3335], ["H", 0.0, 0.8333, 0.3335], ["H", 0.0, 0.3333, 0.3335], ["Si", 0.0001, 0.4978, 0.9989], ["Si", 0.1678, 0.8317, 0.0017], ["Si", 0.0055, 0.0018, 0.0007], ["Si", 0.1676, 0.332, 0.9998], ["Si", 0.3335, 0.6649, 0.9986], ["Si", 0.3354, 0.1694, 0.9994], ["Si", 0.5002, 0.4997, 0.0003], ["Si", 0.6684, 0.8339, 0.9991], ["Si", 0.4973, 0.9975, 0.9992], ["Si", 0.6668, 0.3318, 0.0002], ["Si", 0.8322, 0.6659, 0.0003], ["Si", 0.8327, 0.1626, 0.0006], ["C", 0.1664, 0.6631, 0.0131], ["C", 0.3342, 0.0009, 0.0132], ["C", 0.1698, 0.1686, 0.0138], ["C", 0.3334, 0.4993, 0.013], ["C", 0.5005, 0.833, 0.0124], ["C", 0.5021, 0.3341, 0.0134], ["C", 0.6669, 0.6672, 0.0131], ["C", 0.8349, 0.9984, 0.0134], ["C", 0.6652, 0.1641, 0.0129], ["C", 0.8342, 0.4994, 0.0127], ["C", 0.9997, 0.8311, 0.0137], ["C", 0.9998, 0.3321, 0.0127], ["Si", 0.1664, 0.6653, 0.0535], ["Si", 0.3338, 0.0005, 0.0536], ["Si", 0.1675, 0.1673, 0.0537], ["Si", 0.3332, 0.4998, 0.0534], ["Si", 0.5001, 0.8333, 0.0531], ["Si", 0.5001, 0.3333, 0.0536], ["Si", 0.6667, 0.6669, 0.0535], ["Si", 0.8334, 0.9995, 0.0536], ["Si", 0.6658, 0.1658, 0.0535], ["Si", 0.8337, 0.5001, 0.0534], ["Si", 0.9995, 0.8326, 0.0538], ["Si", 0.0002, 0.3334, 0.0534], ["C", 0.1667, 0.5, 0.067], ["C", 0.3333, 0.8333, 0.067], ["C", 0.1667, 1.0, 0.067], ["C", 0.3333, 0.3333, 0.067], ["C", 0.5, 0.6667, 0.067], ["C", 0.5, 0.1667, 0.067], ["C", 0.6667, 0.5, 0.067], ["C", 0.8333, 0.8333, 0.067], ["C", 0.6667, 1.0, 0.067], ["C", 0.8333, 0.3333, 0.067], ["C", 0.0, 0.6667, 0.067], ["C", 0.0, 0.1667, 0.067], ["Si", 0.1667, 0.5, 0.1074], ["Si", 0.3333, 0.8333, 0.1074], ["Si", 0.1667, 1.0, 0.1074], ["Si", 0.3333, 0.3333, 0.1074], ["Si", 0.5, 0.6667, 0.1074], ["Si", 0.5, 0.1667, 0.1074], ["Si", 0.6667, 0.5, 0.1074], ["Si", 0.8333, 0.8333, 0.1074], ["Si", 0.6667, 1.0, 0.1074], ["Si", 0.8333, 0.3333, 0.1074], ["Si", 0.0, 0.6667, 0.1074], ["Si", 0.0, 0.1667, 0.1074], ["C", 0.1667, 0.6667, 0.1209], ["C", 0.3333, 0.0, 0.1209], ["C", 0.1667, 0.1667, 0.1209], ["C", 0.3333, 0.5, 0.1209], ["C", 0.5, 0.8333, 0.1209], ["C", 0.5, 0.3333, 0.1209], ["C", 0.6667, 0.6667, 0.1209], ["C", 0.8333, 0.0, 0.1209], ["C", 0.6667, 0.1667, 0.1209], ["C", 0.8333, 0.5, 0.1209], ["C", 0.0, 0.8333, 0.1209], ["C", 0.0, 0.3333, 0.1209], ["Si", 0.1667, 0.6667, 0.1612], ["Si", 0.3333, 0.0, 0.1612], ["Si", 0.1667, 0.1667, 0.1612], ["Si", 0.3333, 0.5, 0.1612], ["Si", 0.5, 0.8333, 0.1612], ["Si", 0.5, 0.3333, 0.1612], ["Si", 0.6667, 0.6667, 0.1612], ["Si", 0.8333, 0.0, 0.1612], ["Si", 0.6667, 0.1667, 0.1612], ["Si", 0.8333, 0.5, 0.1612], ["Si", 0.0, 0.8333, 0.1612], ["Si", 0.0, 0.3333, 0.1612], ["C", 1.0, 0.5, 0.1745], ["C", 0.1667, 0.8333, 0.1745], ["C", 0.0, 0.0, 0.1745], ["C", 0.1667, 0.3333, 0.1745], ["C", 0.3333, 0.6667, 0.1745], ["C", 0.3333, 0.1667, 0.1745], ["C", 0.5, 0.5, 0.1745], ["C", 0.6667, 0.8333, 0.1745], ["C", 0.5, 1.0, 0.1745], ["C", 0.6667, 0.3333, 0.1745], ["C", 0.8333, 0.6667, 0.1745], ["C", 0.8333, 0.1667, 0.1745], ["Si", 1.0, 0.5, 0.2149], ["Si", 0.1667, 0.8333, 0.2149], ["Si", 0.0, 0.0, 0.2149], ["Si", 0.1667, 0.3333, 0.2149], ["Si", 0.3333, 0.6667, 0.2149], ["Si", 0.3333, 0.1667, 0.2149], ["Si", 0.5, 0.5, 0.2149], ["Si", 0.6667, 0.8333, 0.2149], ["Si", 0.5, 1.0, 0.2149], ["Si", 0.6667, 0.3333, 0.2149], ["Si", 0.8333, 0.6667, 0.2149], ["Si", 0.8333, 0.1667, 0.2149], ["C", 0.1667, 0.6667, 0.2283], ["C", 0.3333, 0.0, 0.2283], ["C", 0.1667, 0.1667, 0.2283], ["C", 0.3333, 0.5, 0.2283], ["C", 0.5, 0.8333, 0.2283], ["C", 0.5, 0.3333, 0.2283], ["C", 0.6667, 0.6667, 0.2283], ["C", 0.8333, 0.0, 0.2283], ["C", 0.6667, 0.1667, 0.2283], ["C", 0.8333, 0.5, 0.2283], ["C", 0.0, 0.8333, 0.2283], ["C", 0.0, 0.3333, 0.2283], ["H", 0.1667, 0.6667, 0.2511], ["H", 0.3333, 0.0, 0.2511], ["H", 0.1667, 0.1667, 0.2511], ["H", 0.3333, 0.5, 0.2511], ["H", 0.5, 0.8333, 0.2511], ["H", 0.5, 0.3333, 0.2511], ["H", 0.6667, 0.6667, 0.2511], ["H", 0.8333, 0.0, 0.2511], ["H", 0.6667, 0.1667, 0.2511], ["H", 0.8333, 0.5, 0.2511], ["H", 0.0, 0.8333, 0.2511], ["H", 0.0, 0.3333, 0.2511], ["O", 0.8238, 0.6596, 0.621], ["Zn", 0.4089, 0.7149, 0.8182], ["O", 0.4321, 0.6014, 0.9081], ["O", 0.7648, 0.6853, 0.7452], ["O", 0.8266, 0.1583, 0.9656], ["O", 0.2196, 0.1384, 0.7391], ["Y", 0.1428, 0.4704, 0.6496], ["O", 0.3967, 0.8986, 0.8166], ["O", 0.1551, 0.3852, 0.9023], ["O", 0.0174, 0.0038, 0.9666], ["Y", 0.2676, 0.569, 0.8748], ["O", 0.4875, 0.7187, 0.8541], ["Y", 0.4891, 0.2852, 0.818], ["O", 0.1308, 0.6676, 0.8661], ["O", 0.9789, 0.5205, 0.681], ["Y", 0.1356, 0.224, 0.7027], ["Y", 0.3569, 0.8495, 0.6451], ["O", 0.6797, 0.8469, 0.6199], ["Y", 0.2844, 0.9942, 0.9358], ["Zn", 0.5428, 0.7984, 0.6886], ["Zn", 0.0101, 0.6687, 0.9477], ["O", 0.7283, 0.8217, 0.6756], ["O", 0.4208, 0.9876, 0.7286], ["O", 0.3171, 0.6569, 0.6202], ["O", 0.2197, 0.5136, 0.8258], ["O", 0.9923, 0.4957, 0.6207], ["O", 0.3206, 0.1597, 0.621], ["O", 0.42, 0.706, 0.7766], ["O", 0.3069, 0.3858, 0.6743], ["Y", 0.5384, 0.5988, 0.7589], ["Zn", 0.4469, 0.2878, 0.8825], ["O", 0.1714, 0.8283, 0.967], ["O", 0.6633, 0.3236, 0.6196], ["O", 0.4994, 0.1662, 0.8589], ["Zn", 0.1441, 0.0391, 0.7738], ["Zn", 0.9121, 0.1487, 0.7632], ["Zn", 0.6638, 0.163, 0.9468], ["Y", 0.8664, 0.874, 0.9365], ["Y", 0.8073, 0.4858, 0.6488], ["O", 0.8204, 0.433, 0.7416], ["O", 0.3414, 0.1763, 0.9646], ["O", 0.1208, 0.3898, 0.7312], ["Y", 0.8641, 0.0284, 0.649], ["O", 0.4924, 0.9969, 0.9628], ["Zn", 0.7123, 0.498, 0.7189], ["O", 0.3383, 0.6664, 0.964], ["O", 0.8984, 0.0819, 0.7267], ["O", 0.7206, 0.1123, 0.7789], ["Y", 0.3303, 0.9135, 0.8604], ["Y", 0.6086, 0.6298, 0.8772], ["O", 0.6886, 0.5477, 0.6802], ["Y", 0.1894, 0.2951, 0.8265], ["Zn", 0.6766, 0.2304, 0.8769], ["Zn", 0.8195, 0.2237, 0.8129], ["O", 0.0203, 0.5838, 0.7966], ["O", 0.1599, 0.6595, 0.742], ["Y", 0.4781, 0.9588, 0.7736], ["Y", 0.9278, 0.5189, 0.8385], ["O", 0.2568, 0.9407, 0.6768], ["O", 0.6703, 0.3297, 0.9647], ["Y", 0.9642, 0.687, 0.7635], ["Zn", 0.6703, 0.6841, 0.6409], ["O", 0.0347, 0.0159, 0.6791], ["Y", 0.1317, 0.725, 0.6997], ["Zn", 0.4037, 0.2739, 0.7574], ["Zn", 0.0018, 0.746, 0.8806], ["Zn", 0.1539, 0.9919, 0.644], ["Y", 0.8283, 0.0612, 0.8794], ["O", 0.9702, 0.0903, 0.9124], ["O", 0.0162, 0.2751, 0.7931], ["O", 0.7566, 0.1918, 0.909], ["Zn", 0.4921, 0.4955, 0.6915], ["O", 0.4924, 0.1766, 0.7766], ["O", 0.8284, 0.6628, 0.964], ["O", 0.5073, 0.4151, 0.7289], ["O", 0.2411, 0.1348, 0.8091], ["Zn", 0.2571, 0.0105, 0.716], ["O", 0.6736, 0.8365, 0.9638], ["Y", 0.993, 0.3055, 0.9356], ["O", 0.0128, 0.1026, 0.8501], ["O", 0.0295, 0.81, 0.9189], ["Zn", 0.5419, 0.0881, 0.6981], ["O", 0.0517, 0.8393, 0.7262], ["O", 0.9903, 0.2587, 0.6741], ["O", 0.1412, 0.9415, 0.8635], ["O", 0.5092, 0.5106, 0.6208], ["O", 0.8235, 0.1648, 0.6197], ["O", 0.9966, 0.4937, 0.9628], ["O", 0.5032, 0.4989, 0.9653], ["O", 0.8443, 0.2686, 0.8525], ["Zn", 0.6573, 0.1574, 0.6405], ["Zn", 0.0625, 0.9629, 0.8284], ["Y", 0.4925, 0.7993, 0.9334], ["Zn", 0.2732, 0.5777, 0.7182], ["O", 0.1727, 0.8401, 0.6204], ["O", 0.6956, 0.2569, 0.6802], ["O", 0.48, 0.6528, 0.717], ["O", 0.7151, 0.8436, 0.8989], ["O", 0.17, 0.3336, 0.6189], ["Y", 0.1603, 0.5185, 0.7783], ["Y", 0.8929, 0.3255, 0.7071], ["Y", 0.3379, 0.3844, 0.9322], ["O", 0.4049, 0.3868, 0.8518], ["O", 0.5674, 0.9667, 0.6709], ["O", 0.8227, 0.6257, 0.8599], ["O", 0.3879, 0.9, 0.9051], ["O", 0.29, 0.1741, 0.9078], ["O", 0.0021, 0.8705, 0.7916], ["Y", 0.871, 0.8706, 0.7119], ["O", 0.2865, 0.6691, 0.6799], ["O", 0.5035, 0.0123, 0.6173], ["Zn", 0.7024, 0.3036, 0.7712], ["O", 0.7281, 0.3715, 0.8109], ["Zn", 0.3439, 0.3367, 0.6363], ["Zn", 0.6588, 0.4838, 0.9458], ["Zn", 0.1159, 0.0904, 0.8862], ["O", 0.0024, 0.0002, 0.6195], ["O", 0.5801, 0.4468, 0.9076], ["O", 0.1657, 0.3327, 0.9645], ["O", 0.4226, 0.4146, 0.7879]]}, "definitions": "The barrier for holes is the channel's valence edge less the insulator's, and that for electrons is the insulator's conduction edge less the channel's. By our own rule, the glass's valence edge passes over one filled level for every 20 anions, which in oxides usually puts it 0.2 to 0.7 eV under the highest, and with nitrogen can put it further. Its conduction edge passes over up to as many empty levels that are spread over fewer than ten atoms.", "run_times": ["r²SCAN and HSE06 on the channel's crystal (8 atoms): 8 s on 16 vCPUs (Intel Xeon).", "melt, quench and vibrations of the glass with PET-MAD, 6 runs (117 atoms): 1,657 to 2,624 s each on 4 vCPUs (AMD EPYC).", "r²SCAN relaxation of the glass in the DFT code, 6 runs (117 atoms): 136 to 1,255 s each on 16 vCPUs (AMD EPYC, Intel Xeon).", "levels of the glass in the DFT code, once with HSE06 and twice with dielectric-dependent PBE0, 6 runs (117 atoms): 314 to 1,320 s each on 16 vCPUs (AMD EPYC, Intel Xeon).", "melt and quench of the insulator on the channel with PET-MAD, 10 runs (288 atoms): 622 to 1,506 s each on 16 vCPUs (AMD EPYC, Intel Xeon).", "r²SCAN relaxation of the stack in the DFT code, 10 runs (384 atoms): 258 to 739 s each on 16 vCPUs (AMD EPYC, Intel Xeon)."]}